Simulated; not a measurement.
{"formula": "RbCr2PaO8", "space_group": "C2/m", "property": "band gap and magnetic moments under pressure", "method": {"name": "r²SCAN, from cells of slightly less and more volume with the shape and atoms relaxed, at 0 K", "program": "dft", "known_error": "In our tests of r²SCAN on nine mostly stiff crystals without moments, the gap's dE/d ln V was on average 1.0 eV from the measured one and its dE/dP 7 meV per GPa, though a soft crystal's error per GPa can be many times that, and those tests say nothing of a magnet's slopes."}, "notes": ["The slopes leave out spin–orbit coupling, which can change them.", "The remaining notes are on the crystal's structure and ground state.", "Few compounds of Pa have been made, so a missing competing phase is likelier than usual.", "r²SCAN can choose the wrong magnetic order, or give one to a crystal that really has none."], "caution": "Some of these results are doubtful; see the notes after them.", "structure": {"cell": {"a": 10.06, "b": 5.696, "c": 7.834, "beta": 91.51}, "sites": [["Rb", "2a", 0, 0, 0], ["Cr", "4i", 0.332, 0, 0.2514], ["Pa", "2c", 0, 0, 0.5], ["O", "4i", 0.1808, 0, 0.3423], ["O", "4i", 0.3334, 0, 0.0482], ["O", "8j", 0.0772, 0.2581, 0.6727]], "relaxed_in": "r²SCAN", "starting_structure": "a calculated one from the Alexandria database"}, "values": {"gap_slope_with_pressure_meV_per_GPa": -3.4, "gap_slope_with_log_volume_eV": 0.08, "least_direct_gap_slope_with_log_volume_eV": -0.03, "log_moment_slope_with_log_volume": 0.02, "hydrostatic_bulk_modulus_GPa": 23.2}, "ground_state": {"method": "r²SCAN", "program": "dft", "energy_above_hull_meV_per_atom": 113, "band_gap_eV": 0.13, "band_gap_with_spin_orbit_eV": 0.13, "magnetic_order": "ferromagnetic"}, "notes_on_the_results": {"notes": ["With 1% less and more volume (steps of 0.01 in ln V), and the shape and atoms relaxed, in the same magnetic order, the pressure changes by +0.25 and −0.21 GPa, which is a bulk modulus of 23.2 GPa. Each 1% of volume changes a by 0.12%, b by 0.16% and c by 0.71%, and the angles too.", "The r²SCAN gap changes by 0 meV when squeezed and by +1 meV when stretched, so dE/d ln V is 0.08 eV and dE/dP is −3.4 meV per GPa.", "The least direct gap changes by +1 meV when squeezed and by 0 meV when stretched, so its dE/d ln V is −0.03 eV and its dE/dP is 1.2 meV per GPa.", "The integral of the spin density's size, which is 0.21 μB per atom, changes by −0.02% when squeezed and by +0.02% when stretched, so d ln m/d ln V is 0.02. The net moment doesn't change.", "Its elastic constants didn't settle whether the structure is mechanically stable, and these results are for it with its symmetry kept.", "A slope of under 1 eV in the volume is within the method's error, so even its sign is unsure.", "The remaining notes are on the crystal's structure and ground state.", "The crystal's relaxation began in space group P-3m1 with 12 atoms in the primitive cell, and didn't keep that symmetry.", "Without a U, the gap in r²SCAN of a compound with moments on an open d shell can be several times too narrow."]}, "run_times": {"this_property": ["r²SCAN relaxation in a fixed cell, 9 runs (24 atoms, 90 k-points, spin-polarised): from 96 s (1 step) to 6.8 min (8 steps) on 16 vCPUs (Intel Xeon), summing to 37 min.", "r²SCAN single point, 3 runs (12 atoms, 180 k-points, spin-polarised): 10 to 16 s each on 16 vCPUs (Intel Xeon), summing to 38 s.", "r²SCAN single point with band energies, 3 runs (12 atoms, 180 k-points, spin-polarised): from 27 s to 84 s (both of those: bands at 168 k-points) on 16 vCPUs (Intel Xeon), summing to 2.4 min.", "Together these used 11 vCPU-hours."]}}